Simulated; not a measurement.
{"formula": "C8H2Ni2O6", "space_group": "R3m", "property": "effective masses", "method": {"name": "r²SCAN+rVV10 without spin–orbit coupling or phonons, as the bare bands' conductivity masses, averaged over each edge's carriers at 300 K", "program": "The DFT code and BoltzTraP2 26.3.1"}, "notes": ["A carrier's mass is the harmonic mean over directions.", "The distance to the next band is the least at one k-point, among the states within 0.1 eV of the edge.", "The moments are held in their order, which a real crystal may have lost at 300 K. Another order, even of nearly the same energy, can halve or double a heavy mass.", "Values are capped at 50 mₑ. A heavier mass is only rough, and the interpolation's noise can make it far too light.", "Coordinates of k are in the reciprocal axes of the conventional cell.", "The remaining notes are on the crystal's structure and ground state.", "Without a U, the gap in r²SCAN+rVV10 of a compound with moments on an open d shell can be several times too narrow.", "r²SCAN+rVV10 can choose the wrong magnetic order, or give one to a crystal that really has none."], "caution": "Some of these results are doubtful; see the notes after them.", "values": {"electron_mass_mₑ": "over 50", "electron_masses_by_direction_mₑ": {"in the ab plane": "over 50", "along c": 19}, "electron_density_of_states_mass_mₑ": 16, "effective_density_of_conduction_states_at_300_K_per_cm3": 1.7e+21, "conduction_bottom_at": "zone-boundary point k = (0.5, 0.5, 0)", "distance_to_the_next_conduction_band_of_its_spin_eV": 0.0, "hole_mass_mₑ": 21, "hole_masses_by_direction_mₑ": {"in the ab plane": "over 50", "along c": 7.4}, "hole_density_of_states_mass_mₑ": 12, "effective_density_of_valence_states_at_300_K_per_cm3": 1.1e+21, "valence_top_at": "near k = (0.99, 0.01, 0.14)", "distance_to_the_next_valence_band_of_its_spin_eV": 0.0}, "structure": {"cell": {"a": 25.763, "c": 6.704}, "sites": [["Ni", "18c", 0.0078, 0.2971, 0], ["H", "9b", 0.1429, 0.8571, 0.2592], ["H", "9b", 0.1746, 0.8254, 0.9619], ["C", "9b", 0.1497, 0.8503, 0.4138], ["C", "9b", 0.1671, 0.8329, 0.8083], ["C", "18c", 0.0059, 0.4551, 0.3778], ["C", "18c", 0.0245, 0.4649, 0.1729], ["C", "18c", 0.0305, 0.4223, 0.0457], ["O", "18c", 0.0125, 0.3694, 0.1156], ["O", "18c", 0.0521, 0.2821, 0.2051], ["O", "18c", 0.0791, 0.3409, 0.8078]], "relaxed_in": "r²SCAN+rVV10", "starting_structure": "a measured one from the Crystallography Open Database"}, "ground_state": {"method": "r²SCAN+rVV10", "program": "dft", "energy_above_hull_meV_per_atom": 265, "magnetic_order": "antiferromagnetic", "kind_of_order_is_decided_in_this_method": false}, "notes_on_the_results": {"notes": ["The conduction band comes within 0.02 eV of its bottom at a point near k = (0.99, 0.01, 0.14) too.", "Electrons, whose edge lies at the zone-boundary point k = (0.5, 0.5, 0): over 15000 mₑ in the ab plane and 18.7 along c, with a harmonic mean of 56. Their band comes within 0.02 eV of that edge at a point near k = (0.99, 0.01, 0.14), where the gap counts as direct. Their density-of-states mass, with all bands and valleys, is 16.5 mₑ. Two bands of one spin meet at the edge, to within 5 meV.", "Holes, whose edge lies at a point near k = (0.99, 0.01, 0.14): 370 mₑ in the ab plane and 7.41 along c, with a harmonic mean of 21.4. Their density-of-states mass, with all bands and valleys, is 12.1 mₑ. At the edge's own wavevector, the next band of its spin lies 0.13 eV lower. Among the states within 0.1 eV of the edge, that vertical distance falls to zero.", "HSE06 puts the conduction bottom at Γ, so the electrons' masses may differ from these.", "HSE06 puts the valence top at Γ, so the holes' masses may differ from these.", "The gap of these bands, 2.03 eV, is well under HSE06's, 3.80, but HSE06 can overstate the gaps of such compounds, so either may be the nearer.", "A check of the slopes at some points suggests that the interpolation makes the holes about 10% too light.", "The remaining notes are on the crystal's structure and ground state.", "The magnetic order is undecided, since the lowest states are too close to rank with confidence.", "The gap depends on the order: in r²SCAN+rVV10 and on the same k-points, another state, with a net moment of 2.0 μB per formula unit, has a gap that is 0.12 eV narrower."], "on_the_method": {"known_error": "We have no test on magnets or on bands as narrow as its electrons' and holes', whose masses depend strongly on the functional, and whose real carriers often hop as small polarons."}}, "run_times": {"this_property": ["r²SCAN+rVV10 single point with band energies, 6 runs (54 atoms, 54 k-points, spin-polarised): from 77 s (bands at 2 k-points) to 14 min (bands at 320 k-points) on 16 vCPUs (AMD EPYC), summing to 34 min.", "BoltzTraP2, band interpolation and Boltzmann transport (54 atoms, 18 bands, 98 irreducible k-points): 5 s on 4 vCPUs (AMD EPYC).", "Together these used 9.2 vCPU-hours."]}}